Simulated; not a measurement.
{"formula": "ZrWRh6", "space_group": "P4/mmm", "property": "optical response and colour of a metal", "method": {"name": "r²SCAN", "program": "dft", "known_error": "In our tests on 21 metals, its reflectance near 633 nm missed the measured one by 4 percentage points in the median, but by 19 to 28 in copper, TiN and AuAl₂, and in an earlier test by 38 in VN."}, "notes": ["The spectrum is that of independent particles, without local fields or spin–orbit coupling. The free electrons' damping isn't calculated, but taken as 0.1 eV. The transitions between bands are smeared by 0.1 eV, and their lifetimes, which would smooth peaks and dips, are left out.", "A reflectance is a flat surface's at normal incidence, and the colour is that of its mirror reflection in daylight. They and ε are means over polarisations. The film is free-standing and has that mean ε, and the sunlight is AM1.5G. The sphere is far smaller than the wavelength, and a value for a range is a mean over photon energy. The dip is the lowest clear local minimum from 390 to 750 nm, and its place is only rough.", "The lowest plasmon is taken as the first energy at which ε₁ rises through zero with an ε₂ under 2, or under 5 if that zero is sharp. The strongest peak of energy loss can lie far higher. Over 8 eV ε₁ often grazes zero, so the plasmon can be many eV wide, and another zero could have counted. Its energy hasn't been tested against measurement."], "structure": {"cell": {"a": 5.492, "c": 3.87}, "sites": [["Zr", "1a", 0, 0, 0], ["W", "1c", 0.5, 0.5, 0], ["Rh", "2f", 0, 0.5, 0], ["Rh", "4k", 0.2585, 0.2585, 0.5]], "relaxed_in": "r²SCAN", "starting_structure": "a guess, made by putting other elements into another crystal's structure, and relaxing or resizing it with learned potentials"}, "values": {"unscreened_plasma_energy_of_free_electrons_eV": 5.44, "polarisation_of_plasmon_and_onset": "none, as they are those of the mean ε", "lowest_plasmon_eV": 9.97, "interband_onset_eV": null, "reflectance_percent": {"450 nm": 63, "550 nm": 65, "633 nm": 66, "650 nm": 66}, "permittivity_at_633_nm": {"ε1": 2.2, "ε2": 46}, "dip_in_reflectance": {"wavelength_nm": 480, "reflectance_percent": 62}, "interband_ε2": {"0.5 eV": 21, "0.75 eV": 40, "1 eV": 47, "1.25 eV": 40, "1.5 eV": 45, "2 eV": 45, "3 eV": 30, "5 eV": 11}, "colour_CIELAB": {"L*": 84, "a*": 1, "b*": 2, "C*": 2}, "sunlight_absorbed_by_an_opaque_piece_percent": 35, "daylight_through_a_10_nm_film_percent": 10, "width_of_hyperbolic_range_eV": 0.0, "absorption_of_a_small_sphere_in_water_um2_per_um3": {"400 to 700 nm": 7.4, "700 to 1350 nm": 2.7}, "mean_interband_ε2_from_800_to_2500_nm": 40}, "ground_state": {"method": "r²SCAN", "program": "dft", "energy_above_hull_meV_per_atom": 0, "magnetic_order": "none"}, "notes_on_the_results": {"notes": ["The free electrons' plasma energy is 5.44 eV (5.4 across c and 5.5 along c). The mean ε₁ first rises through zero at 0.67 eV, but with an ε₂ of 40 that is too damped to count as a plasmon. The lowest zero that is sharp, or has little loss, is the plasmon at 9.97 eV.", "Up to 8 eV, the mean ε₂ of the transitions between bands has local peaks of 48 at 1.0 eV and 50 at 1.8 eV. It is already over 1 at 0.3 eV, the lowest energy that is looked at, so no onset is given. A clear window, in which it stays under 1 just above the plasmon, is looked for only where the plasmon lies under 5 eV.", "At 633 nm, by axis, ε is −3.3 + 47i across c and 13 + 45i along c. Depending on the polarisation, it reflects 67% across c and 63% along c, a contrast of 5 points by the unrounded values.", "The absorption of a small sphere of it in water has no strong, clear peak between 0.5 and 5 eV, but rises to 42 μm² per μm³ by 5 eV. The sphere's plasmon needs ε₁ near −3.5 and a small ε₂.", "From 1.86 eV to 2.24 eV, ε₁ is negative for one polarisation and positive for another, and that is the widest of several such stretches. But to count as hyperbolic it has to be larger in size than ε₂ in both, and no such range is 0.05 eV wide. Within that stretch it comes nearest at 2.10 eV, where ε is −6.4 + 40i across c and 7.4 + 47i along c."]}, "run_times": {"this_property": ["r²SCAN single point with independent-particle optics (8 atoms, 504 k-points, 252-point k-mesh for the optics, 143 bands, k·p interpolation between the k-points): 1.7 min on 4 vCPUs (AMD EPYC)."]}}